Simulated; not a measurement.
{"formula": "Cs2HgPo", "space_group": "Fm-3m", "property": "refractive index and optical absorption", "method": {"name": "r²SCAN with spin–orbit coupling, by independent particles, with the shift that would give HSE06's gap without the coupling, and without excitons, local fields or phonons", "program": "dft", "known_error": "In our tests it missed 15 measured gaps of compounds of Tl, Pb or Bi by 0.4 eV on average, mostly too low, and eight refractive indices were 4% too high."}, "notes": ["Each transition is smeared by 0.1 eV, which limits how well an onset is placed.", "The remaining notes are on the crystal's structure and ground state.", "Nearly all the compounds of Po from which the hull is built are copies of like elements' compounds, so a missing competing phase is likelier than usual.", "Without spin–orbit coupling, the gap in r²SCAN+rVV10 of a compound of Pb, Bi or Po can be far wider than the real one, as it is in PbTe and Bi₂Te₃.", "With spin–orbit coupling a gap in r²SCAN+rVV10 is usually too narrow, so it needn't be nearer the real one than the gap without."], "caution": "Some of these results are doubtful; see the notes after them.", "structure": {"cell": {"a": 8.985}, "sites": [["Cs", "8c", 0.25, 0.25, 0.25], ["Hg", "4a", 0, 0, 0], ["Po", "4b", 0.5, 0.5, 0.5]], "relaxed_in": "r²SCAN+rVV10", "starting_structure": "a guess, made by putting other elements into another crystal's structure, with its cell estimated from like compounds, by learned potentials and a fit to DFT's volumes"}, "values": {"refractive_index_at_long_wavelengths": 2.66, "electronic_permittivity": 7.06, "refractive_index_at_589_nm": 3.5, "abbe_number": null, "onset_of_direct_absorption_at_1_per_μm_eV": 1.86, "onset_above_band_gap_eV": 0.16, "onset_of_direct_absorption_at_10_per_μm_eV": 1.89, "direct_absorption_at_589_nm_per_μm": 43, "efficiency_of_an_ideal_solar_cell_0.5_μm_thick_by_direct_absorption_percent": 23.2}, "ground_state": {"method": "r²SCAN+rVV10", "program": "dft", "energy_above_hull_meV_per_atom": 4, "magnetic_order": "none"}, "notes_on_the_results": {"notes": ["Every transition is moved up by 0.30 eV, which without the coupling would make the least direct gap 2.47 eV, as in HSE06. The coupling narrows r²SCAN's least direct gap by 0.61 eV, to 1.56 eV, which the shift makes 1.86 eV. It narrows r²SCAN's band gap by 0.52 eV, and the same change turns the 2.21 eV in HSE06 into 1.69 eV.", "Up to 9 eV, the mean ε₂, smoothed by 0.1 eV, has 6 peaks, of which the lowest in energy and the most prominent are 13 at 2.1 eV, 10 at 2.7 eV, 2.9 at 4.7 eV and 5.4 at 6.5 eV.", "Light of 589 nm lies above the direct gap, so the index there is the real part of a complex one, which we haven't tested and which can change fast with the wavelength. The index doesn't rise from 656 nm to 486, where it is 4.35 and 2.94, so it has no Abbe number.", "Sunlight (AM1.5G) offers 22.6 mA/cm² above the band gap of 1.69 eV, of which a film 500 nm thick on a mirror, with no reflection at its front, absorbs 18.1 by direct transitions. With only the radiative loss of a perfect absorber with that gap, a film's efficiency would be 23.2%.", "Without the coupling, by the same functional and shift, absorption would reach 1 per μm at 2.47 eV, which is 0.26 eV above its band gap of 2.21 eV; the index at 589 nm would be 3.06; a film's efficiency would be 11.6%."]}, "run_times": {"this_property": ["r²SCAN single point, 2 runs (4 atoms): 4 s (4×4×4 k-mesh) and 4 s (6×6×6 k-mesh) on 4 vCPUs (Intel Xeon).", "r²SCAN single point with band energies, 3 runs (4 atoms, 4×4×4 k-mesh): from 5 s (bands at 33 k-points) to 9 s (bands at 17 k-points) on 4 vCPUs (Intel Xeon), summing to 19 s.", "HSE06 single point with band energies (4 atoms, 4×4×4 k-mesh, bands at 2 k-points): 11 s on 16 vCPUs (Intel Xeon).", "r²SCAN+SOC single point with band energies (4 atoms, 4×4×4 k-mesh, with a search for the band edges over many further k-points): 33 s on 16 vCPUs (Intel Xeon).", "r²SCAN+SOC single point with independent-particle optics (4 atoms, 5×5×5 k-mesh, 30×30×30 k-mesh for the optics, 62 empty bands): 10 min on 16 vCPUs (AMD EPYC).", "r²SCAN single point with independent-particle optics (4 atoms, 5×5×5 k-mesh, 30×30×30 k-mesh for the optics, 31 empty bands): 1.8 min on 16 vCPUs (Intel Xeon).", "r²SCAN single point with independent-particle optics (4 atoms, 5×5×5 k-mesh, 31 empty bands, k·p interpolation between the k-points): 29 s on 4 vCPUs (Intel Xeon).", "Together these used 3.5 vCPU-hours."]}}